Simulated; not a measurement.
{"fragment": "CHNH", "formula": "CH2N", "face": "Ru(10-15)", "about": "Part of a network of reactions for the thermal atomic layer deposition of Ru on itself. The slab was cut from the crystal at rev-vdW-DF2's lattice (a = 2.711, c = 4.276 Å), and is 7.2 Å thick, with its lowest 50% of atoms held. It has narrow (0001) terraces, between steps of both close-packed sorts. In rev-vdW-DF2's tests of this slab with Cl, CO and an adatom, a finer k-mesh than the energies' moved an energy of adsorption by up to 0.01 eV (0.6%), a wider cell (where the site was the same) by 0.01 eV (0.6%), and more held layers by 0.13 eV (7.0%), where the percentages are of those energies' mean size.", "method": "Plane-wave PAW DFT. rev-vdW-DF2 made the structures and vibrations, from starts that learned potentials proposed, and r²SCAN+rVV10, optB88-vdW and RPBE are single points on those structures. optB88-vdW is close kin to rev-vdW-DF2, so their agreement shows little, and RPBE has no dispersion, so it binds large fragments too weakly. A star marks what is adsorbed. Each fragment is alone in its cell on a clean face, where a film that grows is crowded and rough. Energies are electronic, with no zero-point energy unless they say so. The slab is Ru80, with its lowest 40 atoms held, in a cell of 1.35 nm² by 22.5 Å, with a dipole correction. Its k-mesh is 2×2 shifted for structures and 3×3 for energies, which are extrapolated from a Gaussian smearing of 0.2 eV. Each energy had a search for lower electronic states. rev-vdW-DF2's also tested for a magnet, and the other methods have spin only where it found one. Free molecules and solids were relaxed in rev-vdW-DF2 too, in cells and meshes of their own, and each method has one cutoff for them and the slab. Atoms count as bonded within 1.22 times the sum of their covalent radii plus 0.1 Å, and hollows of different stacking aren't told apart. Wavenumbers are with the slab held still, so by the reduced mass the stretch of a bond to one of its atoms is too low, by up to about half where that atom is much the lighter.", "search": "The learned potential PET-MAD relaxed 40 starts, which were made by docking it at random sites. It then tried 16 changes to the lowest. Another learned potential relaxed 96 more starts. DFT relaxed 5 of the proposed structures.", "known_errors": ["Against 9 binding energies of H, O and small molecules on Ru, Rh and Ir, derived from measurements, the mean absolute error was 0.33 eV (29% of the mean size) in rev-vdW-DF2, 0.49 (43%) in r²SCAN+rVV10, 0.33 (29%) in optB88-vdW and 0.29 (25%) in RPBE. In rev-vdW-DF2, all of them were too strong. RPBE's error is mostly that of NH₃ and two alkanes, which it binds too weakly or not at all. In rev-vdW-DF2, 7 differences between them of over 0.2 eV (0.61 on average) were 25% off, and 100% had the right sign. So rev-vdW-DF2 missed our pass mark (0.2 eV and 25%, with differences under 50% off and 85% right in sign). Trends between faces are barely tested. No measured case had a halogen, a precursor or a large ligand, or was on Mo or a compound.", "A random 75 early fragments were searched again, about three times as hard and from another seed. In rev-vdW-DF2 that found a state over 0.1 eV lower (3% of a mean formation energy) in 6 of them, by at most 0.8 eV. The larger ones among them had had about 50 to 65 starts on PET-MAD, where later ones have 112."], "formation_energy_eV": {"reaction": "CH4(g) + NH3(g) → CHNH* + 2.5 H2(g)", "rev-vdW-DF2": 0.27, "r²SCAN+rVV10": 0.32, "optB88-vdW": 0.39, "RPBE": 1.28, "range": "1.01 eV, 179% of their mean size (0.12 eV without RPBE)", "signs": "agree"}, "in_rev-vdW-DF2": {"bonded": "C to 3 Ru; H to 1 Ru; N to 2 Ru", "bonds_to_the_slab_Å": {"C1–Ru(s)": [2.1, 2.1, 2.24], "H2–Ru(s)": [1.93], "N3–Ru(s)": [2.12, 2.12]}, "own_bonds_Å": {"C1–H2": 1.18, "C1–N3": 1.42, "N3–H4": 1.03}, "bader_charge_e": -0.69, "bader_charges_e": {"C1": -0.03, "H2": -0.01, "N3": -1.03, "H4": 0.38}, "work_function_eV": {"clean": 4.87, "with_it": 4.57}, "d_band_centre_of_the_bonded_atoms_when_clean_eV": -1.45, "largest_move_of_a_slab_atom_Å": 0.07, "wavenumbers_cm-1": "289 303 327 424 498 601 687 1020 1139 1369 2182 3330", "poses_and_their_eV_above_it_on_the_structures_mesh": [["C to 2 Ru; N to 2 Ru", -0.01], ["C to 3 Ru; H to 1 Ru; N to 2 Ru", 0.0], ["C to 2 Ru; N to 2 Ru", 0.24], ["C to 1 Ru; N to 1 Ru", 0.48]], "structure_Å": "C1 0.00 0.00 0.11; H2 -0.92 -0.10 0.83; N3 1.17 0.13 0.90; H4 1.03 0.11 1.92; Ru(s) 0.03 1.40 -1.45; Ru(s) 0.33 -1.36 -1.45; Ru(s) -2.07 -0.22 -0.71; Ru(s) 2.32 1.59 -0.10; Ru(s) 2.61 -1.05 -0.10"}, "run_times": ["a search for a fragment's poses with the learned potential PET-MAD (84 atoms): 153 s on 16 vCPUs (AMD EPYC).", "relaxations with a learned potential, and not DFT (84 atoms): 15 s on one shared H100.", "rev-vdW-DF2 relaxation of a slab, 6 runs (80 to 84 atoms): 45 to 321 s each on 16 vCPUs (AMD EPYC, Intel Xeon).", "rev-vdW-DF2 single point on a slab, with a search for lower electronic states, 4 runs (80 to 84 atoms): 29 to 1,069 s each on 16 vCPUs (AMD EPYC, Intel Xeon).", "r²SCAN+rVV10 single point on a slab, with a search for lower electronic states, 2 runs (80 to 84 atoms): 156 to 197 s each on 16 vCPUs (AMD EPYC).", "optB88-vdW single point on a slab, with a search for lower electronic states, 2 runs (80 to 84 atoms): 54 to 71 s each on 16 vCPUs (AMD EPYC).", "RPBE single point on a slab, with a search for lower electronic states, 2 runs (80 to 84 atoms): 37 to 46 s each on 16 vCPUs (AMD EPYC).", "rev-vdW-DF2 force constants of an adsorbate by finite differences in the DFT code (84 atoms): 552 s on 16 vCPUs (AMD EPYC)."]}